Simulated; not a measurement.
{"series": "added H, on bare Ir(100)", "what_changes": "the coverage", "about": "These values are gathered from the members' own records, and the series may have further members that aren't given here. A pair of members is compared in the methods that have both. The methods disagree on it if two put it in opposite orders, each by more than any stated margin, and it's otherwise too close to tell if one is within that margin. Signs are counted likewise. A percentage is null where the mean size is within the margin. Agreement between methods doesn't show that they're right.", "quantities": [{"quantity": "the mean energy of 1/2 H₂(g) → H(surface), in eV", "methods_and_checks": ["r²SCAN+rVV10, on the lowest structures that a search on learned potentials and DFT's relaxations found. A mean or a change counts from the starting surface. RPBE and rev-vdW-DF2 are single points on the r²SCAN+rVV10 structures and lattice, and of those only rev-vdW-DF2 has dispersion. The cell keeps the untreated lattice, so a modified layer can be strained. Energies have no zero-point, thermal or spin–orbit terms, and none is a barrier. Against measurements, r²SCAN+rVV10 overbound atoms on metals by a mean 12% of their bonds (28% for halogens), where RPBE erred by 5%, and its shifts of levels were off by 38%. Both missed our marks."], "members": [{"member": "0.9 per nm², or 1/16 for each (1×1) cell of the unreconstructed face", "note": "The added atoms lie on the surface, and break none of its back bonds.", "r²SCAN+rVV10": -0.78, "RPBE": -0.5, "rev-vdW-DF2": -0.63}, {"member": "3.4 per nm², or 1/4 for each (1×1) cell of the unreconstructed face", "note": "The added atoms lie on the surface, and break none of its back bonds.", "r²SCAN+rVV10": -0.82, "RPBE": -0.52, "rev-vdW-DF2": -0.66}, {"member": "6.8 per nm², or 1/2 for each (1×1) cell of the unreconstructed face", "note": "The added atoms lie on the surface, and break none of its back bonds.", "r²SCAN+rVV10": -0.82, "RPBE": -0.53, "rev-vdW-DF2": -0.67}, {"member": "10.2 per nm², or 3/4 for each (1×1) cell of the unreconstructed face", "note": "The added atoms lie on the surface, and break none of its back bonds.", "r²SCAN+rVV10": -0.82, "RPBE": -0.52, "rev-vdW-DF2": -0.66}, {"member": "13.6 per nm², or 1 for each (1×1) cell of the unreconstructed face", "note": "The added atoms lie on the surface, and break none of its back bonds.", "r²SCAN+rVV10": -0.82, "RPBE": -0.53, "rev-vdW-DF2": -0.67}, {"member": "20.4 per nm², or 3/2 for each (1×1) cell of the unreconstructed face", "note": "The added atoms lie on the surface, and break none of its back bonds.", "r²SCAN+rVV10": -0.71, "RPBE": -0.42, "rev-vdW-DF2": -0.56}, {"member": "27.2 per nm², or 2 for each (1×1) cell of the unreconstructed face", "note": "The added atoms lie on the surface, and break none of its back bonds.", "r²SCAN+rVV10": -0.58, "RPBE": -0.3, "rev-vdW-DF2": -0.44}], "agreement": {"margin": 0.03, "all methods": {"on_each_member's_sign": {"agree": 7, "disagree": 0}, "on_each_pair's_order": {"agree": 11, "disagree": 0, "too_close_to_tell": 10}}, "RPBE against r²SCAN+rVV10": {"on_each_member's_sign": {"agree": 7, "disagree": 0}, "on_each_pair's_order": {"agree": 11, "disagree": 0, "too_close_to_tell": 10}, "mean_difference": 0.29, "mean_absolute_difference_as_percent_of_the_mean_size": 37.9, "mean_absolute_difference_in_changes_between_members_as_percent_of_their_mean_size": 10.2}, "rev-vdW-DF2 against r²SCAN+rVV10": {"on_each_member's_sign": {"agree": 7, "disagree": 0}, "on_each_pair's_order": {"agree": 13, "disagree": 0, "too_close_to_tell": 8}, "mean_difference": 0.151, "mean_absolute_difference_as_percent_of_the_mean_size": 19.8, "mean_absolute_difference_in_changes_between_members_as_percent_of_their_mean_size": 8.2}}}, {"quantity": "the change of the work function, in eV", "methods_and_checks": ["r²SCAN+rVV10, on the lowest structures that a search on learned potentials and DFT's relaxations found. A mean or a change counts from the starting surface. RPBE and rev-vdW-DF2 are single points on the r²SCAN+rVV10 structures and lattice, and of those only rev-vdW-DF2 has dispersion. The cell keeps the untreated lattice, so a modified layer can be strained. Energies have no zero-point, thermal or spin–orbit terms, and none is a barrier. Against measurements, r²SCAN+rVV10 overbound atoms on metals by a mean 12% of their bonds (28% for halogens), where RPBE erred by 5%, and its shifts of levels were off by 38%. Both missed our marks."], "members": [{"member": "0.9 per nm², or 1/16 for each (1×1) cell of the unreconstructed face", "r²SCAN+rVV10": 0.0, "RPBE": 0.0, "rev-vdW-DF2": -0.01}, {"member": "3.4 per nm², or 1/4 for each (1×1) cell of the unreconstructed face", "r²SCAN+rVV10": -0.06, "RPBE": -0.04, "rev-vdW-DF2": -0.06}, {"member": "6.8 per nm², or 1/2 for each (1×1) cell of the unreconstructed face", "r²SCAN+rVV10": 0.01, "RPBE": 0.03, "rev-vdW-DF2": -0.02}, {"member": "10.2 per nm², or 3/4 for each (1×1) cell of the unreconstructed face", "r²SCAN+rVV10": -0.09, "RPBE": -0.05, "rev-vdW-DF2": -0.12}, {"member": "13.6 per nm², or 1 for each (1×1) cell of the unreconstructed face", "r²SCAN+rVV10": -0.12, "RPBE": -0.07, "rev-vdW-DF2": -0.16}, {"member": "20.4 per nm², or 3/2 for each (1×1) cell of the unreconstructed face", "r²SCAN+rVV10": -0.56, "RPBE": -0.49, "rev-vdW-DF2": -0.58}, {"member": "27.2 per nm², or 2 for each (1×1) cell of the unreconstructed face", "r²SCAN+rVV10": -1.22, "RPBE": -1.12, "rev-vdW-DF2": -1.21}], "agreement": {"margin": 0.03, "all methods": {"on_each_member's_sign": {"agree": 5, "disagree": 0, "too_close_to_tell": 2}, "on_each_pair's_order": {"agree": 17, "disagree": 0, "too_close_to_tell": 4}}, "RPBE against r²SCAN+rVV10": {"on_each_member's_sign": {"agree": 5, "disagree": 0, "too_close_to_tell": 2}, "on_each_pair's_order": {"agree": 17, "disagree": 0, "too_close_to_tell": 4}, "mean_difference": 0.0429, "mean_absolute_difference_as_percent_of_the_mean_size": 14.6, "mean_absolute_difference_in_changes_between_members_as_percent_of_their_mean_size": 8.8}, "rev-vdW-DF2 against r²SCAN+rVV10": {"on_each_member's_sign": {"agree": 5, "disagree": 0, "too_close_to_tell": 2}, "on_each_pair's_order": {"agree": 18, "disagree": 0, "too_close_to_tell": 3}, "mean_difference": -0.0171, "mean_absolute_difference_as_percent_of_the_mean_size": 6.8, "mean_absolute_difference_in_changes_between_members_as_percent_of_their_mean_size": 4.7}}}, {"quantity": "the energy to take off Ir(g), in eV", "methods_and_checks": ["r²SCAN+rVV10. Each value is one local removal from the lowest structure that a search found, with ligands from within 5 Å. What stays behind was only relaxed, so a value is an upper bound, and can jump by several eV between members with the atom that was within reach and how well its hole heals. All the methods share those structures, so their agreement doesn't make such a jump a trend in etching. None has been checked against a measurement. RPBE and rev-vdW-DF2 are single points on the r²SCAN+rVV10 structures and lattice, and of those only rev-vdW-DF2 has dispersion. The cell keeps the untreated lattice, so a modified layer can be strained. Energies have no zero-point, thermal or spin–orbit terms, and none is a barrier."], "members": [{"member": "0.9 per nm², or 1/16 for each (1×1) cell of the unreconstructed face", "note": "Bonds cut: 8 Ir–Ir and 1 Ir–H.", "r²SCAN+rVV10": 8.42, "RPBE": 7.16, "rev-vdW-DF2": 8.52}, {"member": "3.4 per nm², or 1/4 for each (1×1) cell of the unreconstructed face", "note": "Bonds cut: 8 Ir–Ir and 2 Ir–H.", "r²SCAN+rVV10": 8.88, "RPBE": 7.54, "rev-vdW-DF2": 8.91}, {"member": "6.8 per nm², or 1/2 for each (1×1) cell of the unreconstructed face", "note": "Bonds cut: 8 Ir–Ir and 1 Ir–H.", "r²SCAN+rVV10": 8.5, "RPBE": 7.25, "rev-vdW-DF2": 8.61}, {"member": "10.2 per nm², or 3/4 for each (1×1) cell of the unreconstructed face", "note": "Bonds cut: 8 Ir–Ir and 1 Ir–H.", "r²SCAN+rVV10": 8.25, "RPBE": 6.98, "rev-vdW-DF2": 8.37}, {"member": "13.6 per nm², or 1 for each (1×1) cell of the unreconstructed face", "note": "Bonds cut: 8 Ir–Ir and 2 Ir–H.", "r²SCAN+rVV10": 8.77, "RPBE": 7.43, "rev-vdW-DF2": 8.81}, {"member": "20.4 per nm², or 3/2 for each (1×1) cell of the unreconstructed face", "note": "Bonds cut: 8 Ir–Ir and 3 Ir–H.", "r²SCAN+rVV10": 8.84, "RPBE": 7.49, "rev-vdW-DF2": 8.85}, {"member": "27.2 per nm², or 2 for each (1×1) cell of the unreconstructed face", "note": "Bonds cut: 8 Ir–Ir and 4 Ir–H.", "r²SCAN+rVV10": 8.73, "RPBE": 7.42, "rev-vdW-DF2": 8.7}], "agreement": {"margin": 0.03, "all methods": {"on_each_member's_sign": {"agree": 7, "disagree": 0}, "on_each_pair's_order": {"agree": 20, "disagree": 0, "too_close_to_tell": 1}}, "RPBE against r²SCAN+rVV10": {"on_each_member's_sign": {"agree": 7, "disagree": 0}, "on_each_pair's_order": {"agree": 20, "disagree": 0, "too_close_to_tell": 1}, "mean_difference": -1.3, "mean_absolute_difference_as_percent_of_the_mean_size": 15.1, "mean_absolute_difference_in_changes_between_members_as_percent_of_their_mean_size": 17.7}, "rev-vdW-DF2 against r²SCAN+rVV10": {"on_each_member's_sign": {"agree": 7, "disagree": 0}, "on_each_pair's_order": {"agree": 21, "disagree": 0}, "mean_difference": 0.0543, "mean_absolute_difference_as_percent_of_the_mean_size": 0.7, "mean_absolute_difference_in_changes_between_members_as_percent_of_their_mean_size": 24.0}}}]}